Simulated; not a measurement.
{"formula": "FeRh2Ir2", "space_group": "Immm", "property": "magnetic moments under pressure", "method": {"name": "r²SCAN, from cells of slightly less and more volume with the shape and atoms relaxed, at 0 K", "program": "dft", "known_error": "In our tests of r²SCAN on three strongly magnetic metals, the net moment's fall with pressure was within 12% of the measured one in two of them, but three times too small in YFe₂, and in 29 crystals whose d ln m/d ln V was 1 or more, another meta-GGA found no magnetic order in half, and typically differed by a factor of two in the rest."}, "notes": ["The values leave out spin–orbit coupling.", "The remaining notes are on the crystal's structure and ground state.", "r²SCAN puts the magnetic metals Cr, Fe and Co too low in energy beside many of their compounds, so one that has been made can seem unstable, most of all where that element is among its competing phases.", "A non-collinear magnetic order, of which none was calculated, may be lower.", "r²SCAN can give a metal moments that are too large, or that the real one lacks, and can choose the wrong order."], "values": {"log_moment_slope_with_log_volume": 1.11, "hydrostatic_bulk_modulus_GPa": 282}, "structure": {"cell": {"a": 2.71, "b": 3.728, "c": 13.499}, "sites": [["Fe", "2a", 0, 0, 0], ["Rh", "4i", 0, 0, 0.1992], ["Ir", "4i", 0, 0, 0.4031]], "relaxed_in": "r²SCAN", "starting_structure": "a calculated one from the Alexandria database"}, "ground_state": {"method": "r²SCAN", "program": "dft", "energy_above_hull_meV_per_atom": 55, "magnetic_order": "antiferromagnetic"}, "notes_on_the_results": {"notes": ["With 2% less and more volume (steps of 0.02 in ln V), and the shape and atoms relaxed, in the same magnetic order, the pressure changes by +5.91 and −5.37 GPa, which is a bulk modulus of 282 GPa. Each 1% of volume changes a by 0.34%, b by 0.35% and c by 0.32%.", "The integral of the spin density's size, which is 0.79 μB per atom, changes by −2.27% when squeezed and by +2.18% when stretched, so d ln m/d ln V is 1.11."]}, "run_times": {"this_property": ["r²SCAN relaxation in a fixed cell, 9 runs (10 atoms, 675 k-points, spin-polarised): from 19 s to 53 s (both of those: 2 steps) on 16 vCPUs, summing to 4.8 min."]}}